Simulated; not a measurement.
{"formula": "K2MoOCl5", "space_group": "Pnma", "property": "refractive index and optical absorption", "method": {"name": "r²SCAN+U+rVV10 by independent particles, moved to HSE06's gap, without excitons, local fields, phonons or spin–orbit coupling", "program": "dft", "known_error": "We have no test on magnets, and in our tests on 54 other crystals with direct gaps over 1.2 eV, it missed the refractive index measured below the gap by 3% on average."}, "notes": ["In a magnet one shift for all transitions is crude, and those within an ion's own shell, which colour many such crystals, are missing.", "The onsets share the error of HSE06's gap. In our one test on a magnet of a 4d or 5d metal HSE06's gap was about 2 eV wider than the measured one, and in 44 magnetic insulators of 3d metals it missed by 0.7 eV on average.", "The remaining notes are on the crystal's structure and ground state.", "r²SCAN+U+rVV10 can choose the wrong magnetic order, or give one to a crystal that really has none.", "A U can give moments to a compound with one d electron that really has none, as it does the metal SrVO₃, and VO₂, whose ions really pair."], "caution": "The crystal's structure or ground state is in some doubt; see the notes after the results.", "structure": {"cell": {"a": 13.173, "b": 9.821, "c": 6.765}, "sites": [["K", "8d", 0.1432, 0.0019, 0.1749], ["Mo", "4c", 0.4053, 0.25, 0.1733], ["O", "4c", 0.5034, 0.25, 0.0189], ["Cl", "4c", 0.2487, 0.25, 0.4078], ["Cl", "4c", 0.2753, 0.25, 0.923], ["Cl", "4c", 0.5003, 0.25, 0.4792], ["Cl", "8d", 0.1071, 0.5056, 0.6936]], "relaxed_in": "r²SCAN+U+rVV10 (U = 2.7 eV on Mo)", "starting_structure": "a measured one from the Crystallography Open Database"}, "values": {"refractive_index_at_long_wavelengths": 1.89, "electronic_permittivity": 3.57, "refractive_index_at_589_nm": 1.96, "refractive_index_at_589_nm_by_polarisation": {"along a": 1.97, "along b": 1.96, "along c": 1.96}, "birefringence_at_long_wavelengths": 0.011, "birefringence_at_589_nm": 0.011, "abbe_number": 14, "onset_of_direct_absorption_at_1_per_μm_eV": 3.09, "onset_above_band_gap_eV": 0.01, "onset_of_direct_absorption_at_10_per_μm_eV": 3.49, "direct_absorption_at_589_nm_per_μm": 0, "efficiency_of_an_ideal_solar_cell_0.5_μm_thick_by_direct_absorption_percent": 3.4}, "ground_state": {"method": "r²SCAN+U+rVV10", "program": "dft", "energy_above_hull_meV_per_atom": 0, "magnetic_order": "antiferromagnetic"}, "notes_on_the_results": {"notes": ["Every transition is moved up by 0.18 eV, which makes the least direct gap 3.09 eV, as in HSE06. That is also its band gap, to within 0.02 eV.", "The transition across r²SCAN+U+rVV10's least direct gap, at Γ, is weak: its Kane energy 2|p|²/m is 0.14 eV, as a mean over polarisations (0.03 along a, 0.02 along b and 0.35 along c). Several states lie at each end, and the Kane energy is summed over those at one end. The first transition at that point whose mean Kane energy is 1 eV or more lies 1.56 eV higher.", "The polarisations' onsets lie close together: their spread, from where one reaches 1 per μm to where all do, is 0.02 eV.", "Up to 10 eV, the mean ε₂, smoothed, has 5 peaks, of which the lowest in energy and the most prominent are 1.3 at 3.6 eV, 2.4 at 4.5 eV, 2.4 at 5.7 eV and 4.5 at 7.2 eV.", "Sunlight (AM1.5G) offers 1.5 mA/cm² above the band gap of 3.08 eV, of which a film 500 nm thick on a mirror, with no reflection at its front, absorbs 1.3. With only the radiative loss of a perfect absorber with that gap, a film's efficiency would be 3.4%.", "The remaining notes are on the crystal's structure and ground state.", "The gap in r²SCAN+U+rVV10 may be too narrow, but a U on Mo or W can also open a gap in a crystal that is really a metal."]}, "run_times": {"this_property": ["HSE06 single point with band energies, 2 runs (36 atoms, 12 k-points, bands at 2 k-points, spin-polarised): 11 to 12 min each on 32 vCPUs (AMD EPYC).", "PBEsol+U single point, 2 runs (36 atoms, 4 k-points, spin-polarised): 25 to 37 s each on 4 vCPUs (AMD EPYC).", "PBEsol+U search for the lowest filling of the orbitals (36 atoms, 4 k-points, spin-polarised, light settings): 21 s on 4 vCPUs (AMD EPYC).", "r²SCAN+U+rVV10 single point with independent-particle optics, 2 runs (36 atoms, 48 k-points, spin-polarised): 2.6 min (1 k-point for the optics, 91 empty bands) and 26 min (180 empty bands) on 16 vCPUs (AMD EPYC).", "Together these used 20 vCPU-hours."]}}